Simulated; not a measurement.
{"formula": "Zr2Cu4GaAl", "space_group": "P-3m1", "property": "orbital make-up of the electronic states", "method": {"name": "r²SCAN, with Löwdin's projections of the states", "program": "our DFT code", "known_error": "In our tests on 61 crystals, our DFT code and VASP agreed within 0.05 eV on a centre and 1 point on a share nine times in ten, but another choice of orbitals often changes a share by 10 to 60% of itself, and typically moves a centre by 0.1 eV, or by 0.3 for an early metal's d and 0.7 for a metal's p."}, "notes": ["Our DFT code projects the states on free atoms' orbitals, made orthogonal by Löwdin's method, and our own script averages over energy, so counts and shares are approximate.", "A shell's centre is the mean energy of the middle 80% of its filled states, over all its element's atoms, and its marks are the means around their 10% and 90% points. Its count includes its share of the bonds, so a formally empty shell has one too.", "Energies are from the Fermi level, and states are counted down to −12 eV, or −17 for Zr 4d, Ga 4s, Ga 4p and Al 3p. A shell may have gaps between its marks, so its centre is a mean and needn't be a level. Weight in a distant band can pull a mark far out, and the centre too.", "Densities of states are of both spins, and are converged to about 5%, except beside narrow peaks and in dips. Those at the Fermi level are averaged over about 0.1 eV, so beside a steep edge they take in its tail.", "The rest of the states lies in shells that aren't named, such as most elements' outer s, or in no orbital, as between the atoms. Most metals' empty p shells aren't projected on, so their neighbours' counts and shares take in part of that weight."], "values": {"filled_shells": {"Zr 4d": {"electrons_per_atom": 3.2, "centre_eV": -2.38, "lower_mark_eV": -5.6, "upper_mark_eV": -0.4}, "Cu 3d": {"electrons_per_atom": 9.6, "centre_eV": -3.68, "lower_mark_eV": -4.6, "upper_mark_eV": -2.7}, "Ga 4s": {"electrons_per_atom": 1.2, "centre_eV": -7.1, "lower_mark_eV": -9.0, "upper_mark_eV": -2.5}, "Ga 4p": {"electrons_per_atom": 2.8, "centre_eV": -3.01, "lower_mark_eV": -6.0, "upper_mark_eV": -0.6}, "Al 3p": {"electrons_per_atom": 2.7, "centre_eV": -2.96, "lower_mark_eV": -6.1, "upper_mark_eV": -0.6}}, "states_at_the_fermi_level_per_eV_per_atom": 0.38, "mean_states_per_eV_per_atom_in_ranges_from_the_fermi_level": {"−1.5 to 0 eV": 0.54, "−0.3 to 0 eV": 0.41, "0 to 0.3 eV": 0.37, "0 to 1.5 eV": 0.32}, "shares_at_the_fermi_level_percent": {"Zr 4d": 53, "Cu 3d": 14, "Al 3p": 13, "Ga 4p": 11, "the rest": 8}, "states_at_the_fermi_level_per_eV_per_atom_of_its_element": {"Zr 4d": 0.8, "Cu 3d": 0.11, "Ga 4s": 0.014, "Ga 4p": 0.34, "Al 3p": 0.39}}, "structure": {"cell": {"a": 4.187, "c": 8.002}, "sites": [["Zr", "2d", "1/3", "2/3", 0.2483], ["Cu", "2d", "1/3", "2/3", 0.587], ["Cu", "2d", "1/3", "2/3", 0.9082], ["Ga", "1a", 0, 0, 0], ["Al", "1b", 0, 0, 0.5]], "relaxed_in": "r²SCAN", "starting_structure": "a calculated one from the Open Quantum Materials Database"}, "ground_state": {"method": "r²SCAN", "program": "our DFT code", "energy_above_hull_meV_per_atom": 28, "magnetic_order": "none"}, "notes_on_the_results": {"notes": ["Within 1.5 eV of the Fermi level the density of states, per eV and atom and averaged over about 0.1 eV, is highest (0.72) at −0.95 eV. Within 1.5 eV of the Fermi level it is lowest (0.19) at +0.80 eV."]}, "run_times": {"this_property": ["Our DFT code, r²SCAN single point with density of states (8 atoms, 500 k-points, 2,592-point k-mesh for the density of states): 16 s on 16 vCPUs (AMD EPYC)."]}}